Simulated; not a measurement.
{"material": "amorphous SiO₂/largely crystalline HfO₂ with an oxide layer of 75% Nb and 25% Zr", "family": "dipole layers between amorphous silica and largely crystalline hafnia", "design": {"dopant": "Nb", "codopant": "Zr", "share": 25}, "added_cations_1e14_per_cm2": {"Nb": 5.44, "Zr": 1.81}, "method": "Learned potentials made this structure. NEP89 quenched the two films, and PET-MAD relaxed them, and then, with every mass set to 25 u, melted the middle of the stack at 5000 K, held it at 3200 K for 4.5 ps, cooled it to 1400 K in 9 ps and then to 100 K, and relaxed it. r²SCAN at 500 eV (PAW, Γ point, dipole correction) then relaxed it for up to 12 steps, towards 0.12 eV/Å. Atoms tagged 0 stayed where the potentials put them, and those tagged 2 moved as one body. The undoped stacks' and crystalline oxides' values were calculated beforehand in the DFT code, with the same PAW files. A threshold shift is the vacuum step of a blank, which is the same stack with a layer of HfO₂, less this stack's.", "check_against_measurements": "This method missed its check: for six elements, differences between mean shifts were 0.32 V off, where 0.25 was allowed and predicting no change gives 0.44. That supports a large change's direction, and not its size. The other quantities are unchecked. No measured shift was compared for Nb. No measured shift was compared for Zr.", "limits": "There is no silicon channel, gate metal or fixed charge, and the layer was put at the interface by hand. The potentials have no explicit long-range electrostatics. PET-MAD's energies favour large dipoles more than r²SCAN's do, so it probably exaggerates differences between layers. The slab's free faces can set its gap. The melt's height is fixed by an assumed volume for each oxide, which the added thickness mostly repeats.", "note": "This is one small glass. Its step scatters from glass to glass by 0.6 to 1.2 V, depending on the layer, so only the mean of many is a prediction. A state's shares are as the DFT code divides it among the atoms, and another division would give other shares.", "zero_of_the_shifts": "The blank only adds HfO₂ to HfO₂, which should shift nothing, yet its vacuum step lies 0.26 ± 0.05 V from that of the stack with no layer, for an unknown cause. So the zero of these shifts is unsure by about that much, and those from the blank were mostly more negative than the measured ones. This layer's mean shift is negative from the blank and positive from the stack with no layer, so the calculation doesn't show which way it moves a threshold.", "threshold_shift_of_all_cells_V": {"mean": -0.156, "standard_error": 0.06, "cells": 126, "mean_from_the_stack_with_no_layer": 0.112}, "r2SCAN": {"vacuum_step_hafnia_less_silica_eV": -0.23, "slab_gap_eV": 3.237, "highest_filled_state_shares": {"O": 0.96, "Si": 0.0, "Hf": 0.01, "Zr": 0.0, "Nb": 0.02}, "lowest_empty_state_shares": {"O": 0.33, "Si": 0.03, "Hf": 0.0, "Zr": 0.02, "Nb": 0.62}, "threshold_shift_V": -1.188, "largest_force_left_eV_per_angstrom": 0.118, "dopants": {"Nb": {"effective_coordination_number": 4.8, "oxygen_bond_angstrom": 1.924, "share_of_its_oxygens_on_Si": 0.37, "share_of_its_oxygens_on_Hf": 0.3}, "Zr": {"effective_coordination_number": 4.83, "oxygen_bond_angstrom": 2.035, "share_of_its_oxygens_on_Si": 0.2, "share_of_its_oxygens_on_Hf": 0.2}}, "Si_O_Si_bridges": 42, "oxygens_on_one_Si": 12, "O_O_bonds": 0}, "structure_from_the_learned_potentials": {"cell_angstrom": [10.5, 10.5, 30.0], "elements": "O O O O O O Si O O O O O Si Si O O Si O O Si O O Si Si O O O Si O Si Si O O O O O Si O O O Si O O Si Si Si O Si Si Si Si Si O O Si Si O O O O O Si O O Si O O O O O O O Hf O Hf Hf O Hf Hf Hf O Hf O O O O O O O Hf Hf O Hf Hf O O O O Hf O O O Hf O O O O Hf O O O O O Hf O O O Hf Hf Hf O Hf O O O Hf Hf O O O O O O O O O O Hf Hf O O O Hf O O Zr O O O Nb O Nb O Zr O O Nb Nb O O O O O O O Nb O O O O Nb", "tags": "110111010000111101000011111101010110011010100010111110011111100110000001211121212222122121212111212211212112111221112111122221221122122221211122111111111111111111111111111", "positions_angstrom": [[9.505, 2.045, 11.635], [4.323, 3.136, 12.866], [5.738, 10.232, 6.488], [2.583, 5.198, 12.24], [0.709, 4.348, 13.862], [4.284, 1.462, 10.849], [6.43, 6.566, 7.717], [5.021, 0.592, 13.27], [1.25, 0.537, 7.601], [0.655, 1.933, 5.481], [3.642, 8.702, 6.927], [6.142, 5.999, 9.238], [4.134, 4.731, 12.571], [4.352, 8.032, 10.676], [10.042, 1.17, 9.166], [8.482, 6.021, 14.175], [0.728, 7.141, 8.118], [1.561, 2.091, 10.122], [9.621, 7.134, 5.571], [8.644, 1.46, 8.456], [10.139, 5.967, 7.875], [3.02, 0.403, 5.808], [0.965, 5.069, 12.434], [0.578, 2.52, 11.394], [1.353, 2.089, 12.759], [8.021, 0.101, 11.137], [10.376, 6.294, 12.354], [1.29, 2.856, 14.226], [0.461, 9.756, 5.376], [6.246, 5.948, 10.858], [0.999, 1.764, 8.638], [4.189, 5.398, 16.322], [2.16, 6.698, 7.465], [1.022, 7.614, 9.663], [6.664, 2.197, 11.941], [4.944, 6.432, 7.002], [1.363, 0.512, 5.985], [7.808, 2.312, 9.575], [6.576, 7.031, 15.71], [7.773, 0.113, 8.23], [3.874, 0.184, 9.949], [8.379, 9.39, 6.059], [7.091, 4.55, 15.817], [7.14, 9.61, 7.116], [4.124, 10.233, 6.866], [3.674, 7.267, 7.637], [4.668, 8.503, 14.057], [10.28, 2.947, 6.466], [1.677, 8.711, 10.676], [8.765, 6.433, 12.651], [4.972, 10.042, 14.527], [7.965, 1.76, 11.099], [2.691, 3.008, 14.984], [0.056, 8.493, 7.522], [9.87, 8.713, 6.069], [5.071, 1.839, 12.246], [0.471, 4.117, 11.219], [0.478, 9.294, 11.62], [5.606, 7.339, 11.393], [9.184, 8.578, 16.01], [1.291, 8.713, 15.65], [9.252, 5.818, 6.519], [8.962, 2.128, 7.004], [7.732, 5.765, 11.554], [7.844, 5.982, 15.682], [9.746, 4.379, 5.875], [3.961, 7.389, 9.232], [6.796, 8.162, 7.78], [7.65, 5.815, 6.924], [4.055, 0.388, 8.359], [0.745, 3.134, 7.781], [2.355, 10.056, 10.049], [5.202, 6.729, 23.094], [8.59, 4.323, 20.634], [5.215, 0.505, 19.294], [8.585, 5.828, 19.106], [5.202, 2.845, 24.567], [6.954, 8.41, 20.488], [3.452, 4.141, 24.197], [1.76, 0.528, 19.384], [1.702, 2.846, 24.57], [6.953, 9.392, 24.195], [10.452, 0.362, 22.809], [6.952, 2.892, 22.613], [8.877, 6.149, 16.91], [5.205, 8.098, 24.565], [5.202, 0.038, 24.619], [1.58, 0.652, 17.289], [3.45, 2.891, 22.612], [1.866, 5.724, 19.042], [3.452, 9.392, 24.195], [8.627, 9.516, 20.822], [6.95, 4.142, 24.197], [10.468, 3.416, 20.564], [3.566, 4.48, 18.777], [1.831, 4.314, 20.636], [3.452, 0.364, 22.805], [6.403, 9.973, 15.289], [8.7, 6.728, 23.095], [10.456, 8.142, 22.609], [5.163, 9.537, 20.701], [8.617, 1.795, 20.939], [10.452, 9.389, 24.196], [1.776, 1.805, 20.998], [3.453, 5.614, 22.808], [9.776, 7.572, 18.775], [5.281, 1.728, 20.925], [1.702, 6.728, 23.093], [6.946, 9.897, 18.941], [0.052, 2.024, 19.131], [1.169, 6.148, 17.11], [8.703, 8.097, 24.566], [8.702, 0.038, 24.624], [6.957, 3.175, 20.464], [10.452, 5.017, 19.243], [7.548, 1.838, 15.646], [10.453, 2.889, 22.615], [8.666, 0.5, 19.35], [10.452, 8.463, 20.51], [3.48, 3.145, 20.505], [10.446, 10.114, 19.366], [5.203, 1.478, 23.095], [3.453, 8.141, 22.61], [1.702, 5.287, 24.62], [5.202, 5.288, 24.622], [5.229, 5.783, 19.329], [1.702, 1.478, 23.097], [8.704, 2.847, 24.57], [6.829, 7.052, 18.985], [3.868, 8.034, 16.51], [8.698, 5.287, 24.623], [6.951, 5.614, 22.807], [1.607, 7.007, 20.749], [6.956, 8.142, 22.61], [1.702, 8.096, 24.564], [6.955, 0.366, 22.807], [1.703, 0.037, 24.623], [3.444, 8.381, 20.446], [10.451, 4.142, 24.199], [1.468, 8.54, 18.127], [5.209, 6.996, 20.987], [8.67, 6.971, 20.925], [8.704, 1.479, 23.098], [10.45, 5.614, 22.809], [5.201, 2.643, 16.913], [3.471, 3.605, 16.727], [4.883, 9.534, 10.445], [9.214, 10.492, 13.823], [6.955, 1.91, 18.815], [2.559, 9.506, 16.709], [3.55, 9.835, 18.757], [4.76, 6.941, 15.266], [1.482, 3.444, 17.394], [8.3, 10.319, 15.67], [9.184, 0.648, 17.303], [3.522, 1.812, 19.018], [9.244, 9.695, 12.225], [0.054, 2.292, 17.106], [5.151, 4.848, 11.293], [9.047, 3.341, 17.375], [0.209, 2.128, 15.195], [1.839, 9.546, 20.809], [3.58, 6.964, 19.022], [8.48, 8.045, 12.491], [4.61, 5.731, 13.739], [7.068, 3.012, 16.897], [6.857, 4.528, 18.717], [2.92, 8.024, 11.48], [3.775, 10.499, 15.546], [5.224, 4.303, 20.738], [0.115, 7.673, 16.991]]}, "structure_after_r2SCAN": {"cell_angstrom": [10.5, 10.5, 30.0], "elements": "O O O O O O Si O O O O O Si Si O O Si O O Si O O Si Si O O O Si O Si Si O O O O O Si O O O Si O O Si Si Si O Si Si Si Si Si O O Si Si O O O O O Si O O Si O O O O O O O Hf O Hf Hf O Hf Hf Hf O Hf O O O O O O O Hf Hf O Hf Hf O O O O Hf O O O Hf O O O O Hf O O O O O Hf O O O Hf Hf Hf O Hf O O O Hf Hf O O O O O O O O O O Hf Hf O O O Hf O O Zr O O O Nb O Nb O Zr O O Nb Nb O O O O O O O Nb O O O O Nb", "tags": "110111010000111101000011111101010110011010100010111110011111100110000001211121212222122121212111212211212112111221112111122221221122122221211122111111111111111111111111111", "positions_angstrom": [[9.456, 1.657, 11.641], [4.246, 3.052, 12.827], [5.738, 10.232, 6.488], [2.424, 4.963, 11.962], [0.686, 4.234, 13.779], [4.254, 1.412, 10.823], [6.43, 6.566, 7.717], [4.911, 0.489, 13.248], [1.25, 0.537, 7.601], [0.655, 1.933, 5.481], [3.642, 8.702, 6.927], [6.142, 5.999, 9.238], [3.968, 4.606, 12.433], [4.305, 7.987, 10.71], [10.043, 1.168, 9.151], [8.394, 5.982, 14.079], [0.728, 7.141, 8.118], [1.563, 2.014, 10.126], [9.621, 7.134, 5.571], [8.644, 1.46, 8.456], [10.139, 5.967, 7.875], [3.02, 0.403, 5.808], [0.829, 4.881, 12.306], [0.487, 2.294, 11.376], [1.305, 1.933, 12.719], [7.815, -0.048, 11.04], [10.289, 6.136, 12.233], [1.2, 2.724, 14.168], [0.461, 9.756, 5.376], [6.16, 5.867, 10.849], [0.999, 1.764, 8.638], [4.101, 5.222, 16.254], [2.16, 6.698, 7.465], [0.992, 7.582, 9.664], [6.607, 2.094, 11.96], [4.944, 6.432, 7.002], [1.363, 0.512, 5.985], [7.81, 2.274, 9.605], [6.372, 6.91, 15.553], [7.773, 0.113, 8.23], [3.854, 0.128, 9.942], [8.379, 9.39, 6.059], [6.935, 4.43, 15.609], [7.14, 9.61, 7.116], [4.124, 10.233, 6.866], [3.674, 7.267, 7.637], [4.527, 8.391, 13.955], [10.28, 2.947, 6.466], [1.631, 8.682, 10.687], [8.695, 6.346, 12.551], [4.755, 9.913, 14.482], [7.864, 1.597, 11.089], [2.583, 2.82, 14.951], [0.056, 8.493, 7.522], [9.87, 8.713, 6.069], [5.003, 1.745, 12.249], [0.183, 3.867, 11.207], [0.421, 9.291, 11.59], [5.533, 7.246, 11.42], [8.919, 8.427, 15.849], [1.015, 8.597, 15.517], [9.252, 5.818, 6.519], [8.962, 2.128, 7.004], [7.637, 5.634, 11.517], [7.647, 5.886, 15.531], [9.746, 4.379, 5.875], [3.961, 7.389, 9.232], [6.796, 8.162, 7.78], [7.65, 5.815, 6.924], [4.055, 0.388, 8.359], [0.745, 3.134, 7.781], [2.34, 9.989, 10.014], [4.973, 6.705, 22.915], [8.351, 4.287, 20.478], [4.997, 0.47, 19.069], [8.345, 5.766, 18.953], [4.972, 2.821, 24.388], [6.72, 8.372, 20.307], [3.222, 4.117, 24.018], [1.524, 0.477, 19.236], [1.473, 2.822, 24.391], [6.724, 9.368, 24.016], [10.223, 0.338, 22.63], [6.722, 2.867, 22.434], [8.662, 6.034, 16.778], [4.975, 8.073, 24.386], [4.972, 0.014, 24.44], [1.314, 0.551, 17.141], [3.22, 2.866, 22.434], [1.624, 5.693, 18.886], [3.223, 9.368, 24.016], [8.39, 9.478, 20.652], [6.72, 4.117, 24.018], [10.228, 3.379, 20.395], [3.321, 4.44, 18.637], [1.597, 4.276, 20.465], [3.223, 0.339, 22.626], [6.101, 9.872, 15.381], [8.47, 6.704, 22.916], [10.226, 8.118, 22.43], [4.928, 9.518, 20.49], [8.399, 1.769, 20.777], [10.223, 9.365, 24.017], [1.574, 1.768, 20.818], [3.224, 5.59, 22.629], [9.52, 7.516, 18.606], [5.039, 1.69, 20.709], [1.472, 6.703, 22.914], [6.723, 9.847, 18.751], [-0.181, 1.95, 18.988], [0.932, 6.032, 16.924], [8.473, 8.072, 24.387], [8.472, 0.014, 24.445], [6.727, 3.135, 20.291], [10.217, 4.967, 19.082], [7.354, 1.721, 15.46], [10.223, 2.865, 22.436], [8.452, 0.451, 19.213], [10.223, 8.406, 20.338], [3.248, 3.109, 20.331], [10.232, 10.044, 19.206], [4.974, 1.454, 22.916], [3.224, 8.117, 22.432], [1.472, 5.263, 24.441], [4.972, 5.263, 24.443], [5.002, 5.738, 19.142], [1.472, 1.454, 22.918], [8.474, 2.823, 24.391], [6.603, 7.004, 18.815], [3.574, 7.878, 16.34], [8.469, 5.263, 24.444], [6.721, 5.59, 22.628], [1.37, 6.965, 20.582], [6.726, 8.118, 22.431], [1.472, 8.072, 24.385], [6.725, 0.342, 22.628], [1.473, 0.013, 24.444], [3.227, 8.339, 20.271], [10.222, 4.117, 24.02], [1.238, 8.384, 17.991], [4.986, 6.971, 20.8], [8.443, 6.94, 20.751], [8.474, 1.455, 22.919], [10.22, 5.59, 22.63], [5.046, 2.46, 16.817], [3.314, 3.419, 16.717], [4.853, 9.481, 10.468], [8.961, 10.342, 13.766], [6.787, 1.857, 18.652], [2.292, 9.381, 16.587], [3.312, 9.787, 18.558], [4.533, 6.79, 15.164], [1.259, 3.348, 17.26], [8.028, 10.171, 15.62], [8.964, 0.542, 17.166], [3.279, 1.813, 18.775], [9.138, 9.661, 12.137], [-0.142, 2.187, 16.956], [5.038, 4.765, 11.201], [8.837, 3.237, 17.225], [0.029, 2.036, 15.05], [1.627, 9.501, 20.636], [3.353, 6.914, 18.86], [8.476, 7.95, 12.305], [4.303, 5.638, 13.612], [6.907, 2.903, 16.718], [6.631, 4.464, 18.538], [2.862, 7.975, 11.489], [3.484, 10.362, 15.406], [4.996, 4.272, 20.56], [-0.142, 7.534, 16.831]]}, "run_times": ["melt and quench of 2 cells with the learned potential PET-MAD, 64 runs (171 atoms): 4,089 to 6,558 s each on 4 vCPUs (AMD EPYC).", "r²SCAN relaxation, 128 runs (171 atoms): 105 to 1,025 s each on 16 vCPUs (AMD EPYC, Intel Xeon).", "HSE06 single point, 4 runs (171 atoms): 503 to 756 s each on 16 vCPUs (AMD EPYC)."]}